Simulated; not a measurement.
{"formula": "ZnCoFe4O8", "space_group": "F-43m", "property": "lattice thermal conductivity", "of": {"temperature_K": 300}, "method": {"name": "the phonons' Boltzmann equation with three-phonon, four-phonon and isotope scattering but none by spins, and wave-like tunnelling between branches, on forces from r²SCAN+U", "program": "The DFT code, phono3py 4.13 and FourPhonon 1.3, with our own scripts for the force constants", "known_error": "In our test of r²SCAN near 300 K on 44 crystals that are bonded in three dimensions, it lay typically 13% above single crystals' measured values and 50% above polycrystals', and one in ten was off by a factor of 2. None of those was a metal or a magnet, or held hydrogen."}, "notes": ["The conductivity is a mean over directions, for the perfect lattice as it is at 0 K, whether or not that survives to this temperature.", "The force constants were fitted to the forces in 56 randomly displaced supercells, with Born charges found by perturbation theory with PBEsol+U, on the crystal as relaxed in that, with a U of 3.32 eV on Co and 3.5 eV on Fe.", "The forces are those of the ferrimagnetic state that was calculated, at 0 K. Heat that the spins carry is left out, and so is their scattering of phonons. That scattering would lower the lattice's part, above all where the spins are disordered. In our test at 300 K, MnF₂, MnO and MnTe, and NiO and Fe₂O₃ with a U, came out at 0.7 to 1.4 times their measured conductivities, but Cr₂O₃ at 3.4 times.", "The strongest bonds set the cubic forces' share, which says little of a loosely held atom.", "The carriers' medians are weighted by the heat that each mode carries, and that of the free path needn't be the product of the other two. These medians follow whichever modes still carry the heat, so more scattering can raise them.", "Branches are counted from the lowest at each wavevector.", "The phonons' mesh has 729 wavevectors, and a listed mode's share of the heat is that of all its equivalent wavevectors together. The modes nearest Γ also stand for the longer waves that the mesh misses, so their shares, and those of the lowest frequencies, depend on the mesh.", "Tunnelling between branches is in the conductivity, and is left out of the shares of the heat and of the medians.", "The crystal is taken as perfectly ordered, and any mixing of its elements on one kind of site, as in a solid solution, would usually lower the conductivity, and greatly if their masses differ widely.", "An element's sites are numbered in the order in which the structure lists them.", "The heat capacity and the diffusivity too are the vibrations' alone.", "Wavevectors q are in the reciprocal axes of the conventional cell.", "The remaining notes are on the crystal's structure and ground state.", "In our tests on oxides, the gap in r²SCAN with a U missed measured ones by 0.5 eV on average, and was about as often too wide as too narrow.", "r²SCAN+U can choose the wrong magnetic order, or give one to a crystal that really has none."], "caution": "The crystal's structure or ground state is in some doubt; see the notes after the results.", "structure": {"cell": {"a": 8.453}, "sites": [["Zn", "4a", 0, 0, 0], ["Co", "4c", 0.25, 0.25, 0.25], ["Fe", "16e", 0.6248, 0.6248, 0.6248], ["O", "16e", 0.3848, 0.3848, 0.3848], ["O", "16e", 0.8652, 0.8652, 0.8652]], "relaxed_in": "r²SCAN+U (U = 2.3 eV on Co and 2.5 eV on Fe)", "starting_structure": "a calculated one from the Materials Project"}, "values": {"conductivity_W_per_m_K": 21, "isotopically_pure_conductivity_W_per_m_K": 21, "conductivity_in_100_nm_grains_W_per_m_K": 8.6, "frequency_below_which_heat_is_carried_in_100_nm_grains_cm-1": {"50%": 96, "90%": 245}, "percent_of_heat_by_the_lowest_three_branches_in_100_nm_grains": 74, "lattice_thermal_diffusivity_mm2_per_s": 7.2, "isochoric_heat_capacity_MJ_per_m3_K": 2.98, "heat_carriers": {"median_free_path_nm": 190, "median_speed_km_per_s": 3.6, "median_lifetime_ps": 45, "percent_of_heat_capacity_that_carries_half_the_heat": 0.43}, "frequency_below_which_heat_is_carried_cm-1": {"50%": 60, "90%": 135}, "percent_of_heat_by_frequency_cm-1": {"0 to 50": 20, "50 to 75": 40, "75 to 100": 18, "100 to 125": 11, "125 to 150": 3, "150 to 175": 1, "175 to 200": 1, "200 to 225": 1, "225 to 250": 2, "over 250": 4}, "percent_of_heat_by_branch": {"1": 27, "2": 35, "3": 27, "4": 1, "5": 1, "6": 1, "7 to 42": 8}, "modes_that_carry_the_most_heat": [{"branch": 3, "at": "q = (1/9, 1/9, 1/9)", "equivalent_wavevectors": 8, "frequency_cm-1": 58, "speed_km_per_s": 7.5, "lifetime_ps": 89, "percent_of_heat": 13.0}, {"branch": 2, "at": "q = (2/9, 2/9, 0)", "equivalent_wavevectors": 12, "frequency_cm-1": 52, "speed_km_per_s": 4.1, "lifetime_ps": 93, "percent_of_heat": 4.7}, {"branch": 2, "at": "q = (1/9, 1/9, 1/9)", "equivalent_wavevectors": 8, "frequency_cm-1": 26, "speed_km_per_s": 3.4, "lifetime_ps": 150, "percent_of_heat": 4.7}, {"branch": 1, "at": "q = (1/9, 1/9, 1/9)", "equivalent_wavevectors": 8, "frequency_cm-1": 26, "speed_km_per_s": 3.4, "lifetime_ps": 150, "percent_of_heat": 4.7}, {"branch": 2, "at": "q = (2/9, 0, 0)", "equivalent_wavevectors": 6, "frequency_cm-1": 36, "speed_km_per_s": 4.0, "lifetime_ps": 150, "percent_of_heat": 4.3}, {"branch": 1, "at": "q = (2/9, 0, 0)", "equivalent_wavevectors": 6, "frequency_cm-1": 36, "speed_km_per_s": 4.0, "lifetime_ps": 150, "percent_of_heat": 4.3}, {"branch": 2, "at": "q = (1/3, 1/9, 1/9)", "equivalent_wavevectors": 24, "frequency_cm-1": 56, "speed_km_per_s": 3.6, "lifetime_ps": 60, "percent_of_heat": 4.3}, {"branch": 3, "at": "q = (2/9, 0, 0)", "equivalent_wavevectors": 6, "frequency_cm-1": 60, "speed_km_per_s": 6.8, "lifetime_ps": 51, "percent_of_heat": 4.3}], "heat_capacity_weighted_anharmonic_linewidth_percent_of_frequency": 1.7, "cubic_forces_at_classical_thermal_displacements_percent_of_harmonic": 17, "four_phonon_percent_of_heat_carrying_phonons_scattering": 5, "tunnelling_percent_of_conductivity": 3}, "ground_state": {"method": "r²SCAN+U", "program": "dft", "energy_above_hull_meV_per_atom": 6, "magnetic_order": "ferrimagnetic"}, "notes_on_the_results": {"notes": ["The conductivity would be 5% higher without four-phonon scattering, and unchanged in the relaxation-time approximation.", "Our own correction for the longest sound waves, which phono3py's mesh samples poorly, gives 17% of the conductivity.", "The grains' walls are taken to scatter every phonon. The conductivity in grains includes 0.45 W/(m K) of tunnelling, which was calculated again with the walls' scattering added to the modes' widths.", "By the fitted force constants, the lowest optical mode at Γ is 127 cm⁻¹, with 91% of its kinetic energy on Fe; and the lowest mode of the waves that double the cell, at L, is 92 cm⁻¹, moving the atoms mostly across the wavevector, with 58% of its kinetic energy on Fe, 22% on O (11% on O2 and 11% on O1) and 12% on Zn. A mode can be low because its atoms are heavy, so these shares needn't show which atom is held most loosely.", "A separate calculation of its harmonic spectrum, by frozen waves, found no imaginary mode at its own wavevectors.", "The remaining notes are on the crystal's structure and ground state.", "Learned potentials relaxed some other structures of this formula and put them higher, and DFT didn't calculate them, so one may still be lower."]}, "run_times": {"this_property": ["Drawing of randomly displaced supercells: 1 s on 4 vCPUs (AMD EPYC).", "r²SCAN+U single point, 60 runs (spin-polarised): from 18 s (42 atoms, 12 k-points) to 62 s (70 atoms, 12 k-points) on 16 vCPUs, summing to 36 min.", "PBEsol+U single point, 6 runs (14 atoms, spin-polarised): from 7 s (4×4×4 k-mesh, light settings) to 24 s (8×8×8 k-mesh) on 4 vCPUs (AMD EPYC), summing to 68 s.", "PBEsol+U search for the lowest filling of the orbitals, 2 runs (14 atoms, 16 k-points, spin-polarised, light settings): 5 to 21 s each on 4 vCPUs (AMD EPYC).", "PBEsol+U relaxation (14 atoms, 5×5×5 k-mesh, spin-polarised, 5 steps): 19 s on 4 vCPUs (AMD EPYC).", "PBEsol+U single point with band energies, 2 runs (14 atoms, 7×7×7 k-mesh, spin-polarised): 19 s (bands at 2 k-points) and 28 s (bands at 47 k-points) on 4 vCPUs (AMD EPYC).", "PBEsol+U DFPT permittivity and Born charges with their ground state (14 atoms, 6×6×6 k-mesh, further k-points of its own for the field's response, spin-polarised): 28 s on 16 vCPUs (AMD EPYC).", "phono3py and FourPhonon, phonon Boltzmann transport with three-phonon scattering and randomly sampled four-phonon processes, after a fit of force constants to given forces (14 atoms, 729 three-phonon q-points): 2.5 min on 16 vCPUs (AMD EPYC).", "Together these used 11 vCPU-hours."]}}